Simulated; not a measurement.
{"formula": "C9H11Cl3N6Pt", "space_group": "P2_1/m", "property": "band gap", "method": {"name": "HSE06, without phonons or spin–orbit coupling, but for the values that name the coupling", "program": "dft", "known_error": ""}, "notes": ["If this gap lies between the filled and the empty d levels of Pt, excitations within that shell can absorb light far below it.", "The change that spin–orbit coupling makes to the gap is from HSE06 made self-consistent with it.", "Coordinates of k are in the reciprocal axes of the conventional cell."], "structure": {"cell": {"a": 6.822, "b": 13.351, "c": 7.544, "beta": 94.51}, "sites": [["Pt", "2e", 0.1826, 0.25, 0.4889], ["C", "2e", 0.3298, 0.25, 0.8809], ["C", "2e", 0.5076, 0.25, 0.9841], ["C", "2e", 0.651, 0.25, 0.8622], ["C", "4f", 0.2737, 0.0697, 0.2562], ["C", "4f", 0.4064, 0.5481, 0.6849], ["C", "4f", 0.4313, 0.0096, 0.2162], ["N", "2e", 0.3713, 0.25, 0.7094], ["N", "2e", 0.5671, 0.25, 0.6955], ["N", "4f", 0.3382, 0.1401, 0.3729], ["N", "4f", 0.467, 0.6265, 0.5931], ["H", "2e", 0.1806, 0.25, 0.9181], ["H", "2e", 0.5297, 0.25, 0.127], ["H", "2e", 0.809, 0.25, 0.8837], ["H", "4f", 0.121, 0.0676, 0.2082], ["H", "4f", 0.2546, 0.5248, 0.6701], ["H", "4f", 0.3954, 0.6675, 0.4911], ["H", "4f", 0.4274, 0.5539, 0.1277], ["Cl", "2e", 0.9562, 0.25, 0.2388], ["Cl", "4f", -0.0004, 0.1269, 0.6152]], "relaxed_in": "r²SCAN+rVV10", "starting_structure": "a measured one from the Crystallography Open Database"}, "values": {"band_gap_eV": 3.64, "gap_type": "direct", "valence_top_at": "zone-boundary point k = (0, 0, 0.5)", "conduction_bottom_at": "zone-boundary point k = (0, 0, 0.5)", "least_direct_gap_eV": 3.64, "band_gap_with_spin_orbit_eV": 3.69, "least_direct_gap_with_spin_orbit_eV": 3.69}, "ground_state": {"method": "r²SCAN+rVV10", "program": "dft", "energy_above_hull_meV_per_atom": 304, "band_gap_eV": 2.69, "band_gap_with_spin_orbit_eV": 2.73, "magnetic_order": "none"}, "run_times": {"this_property": ["HSE06 single point with band energies (60 atoms, 18 k-points, bands at 7 k-points): 57 s on 32 vCPUs (Intel Xeon).", "HSE06 single point with band energies (60 atoms, 6 k-points, bands at 2 k-points): 22 s on 16 vCPUs (Intel Xeon).", "HSE06+SOC single point with band energies (60 atoms, 6 k-points, bands at 2 k-points): 2.3 min on 32 vCPUs (Intel Xeon).", "Together these used 1.8 vCPU-hours."]}}